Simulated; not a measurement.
{"formula": "BaZrGeO5", "space_group": "C2/c", "property": "elastic stiffness", "method": {"name": "r²SCAN, from the stresses under strains of about 1% with the atoms relaxed, at 0 K", "program": "dft", "known_error": "In our tests of r²SCAN on semiconductors and insulators without moments, the bulk modulus was typically 6% from the measured one (167 crystals), and the shear modulus 4%, mostly too high (57)."}, "notes": ["The constants are the independent ones, in Voigt's notation, with x along a and y in the plane of a and b.", "The remaining notes are on the crystal's structure and ground state.", "The gap in r²SCAN is typically 20 to 30% too narrow, by our tests."], "values": {"bulk_modulus_GPa": null, "shear_modulus_GPa": null, "young_modulus_GPa": null, "poisson_ratio": null, "elastically_stable": false, "density_g_per_cm3": 5.26}, "structure": {"cell": {"a": 7.156, "b": 9.597, "c": 7.636, "beta": 113.46}, "sites": [["Ba", "4e", 0, 0.332, 0.25], ["Zr", "4a", 0, 0, 0], ["Ge", "4e", 0, 0.687, 0.25], ["O", "4e", 0, 0.0661, 0.25], ["O", "8f", 0.0914, 0.207, 0.6117], ["O", "8f", 0.1903, 0.425, 0.9054]], "relaxed_in": "r²SCAN", "starting_structure": "a calculated one from the Alexandria database"}, "ground_state": {"method": "r²SCAN", "program": "dft", "energy_above_hull_meV_per_atom": 13, "magnetic_order": "none"}, "notes_on_the_results": {"notes": ["The crystal is mechanically unstable, and has no moduli: a strain in the proportions ε₄ = 1, ε₆ = −0.4 lowers its energy."]}, "run_times": {"this_property": ["r²SCAN relaxation in a fixed cell for the elastic constants, 9 runs (16 atoms, 84 k-points): from 8 s (3 steps) to 23 s (5 steps) on 16 vCPUs (AMD EPYC), summing to 2.4 min."]}}